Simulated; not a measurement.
{"formula": "KAgHgCl4", "space_group": "P2_1/m", "property": "orbital make-up of the electronic states", "method": {"name": "r²SCAN+rVV10, with Löwdin's projections of the states", "program": "our DFT code", "known_error": "In our tests on 61 crystals, our DFT code and VASP agreed within 0.05 eV on a centre and 1 point on a share nine times in ten, but another choice of orbitals often changes a share by 10 to 60% of itself, and typically moves a centre by 0.1 eV, or by 0.3 for an early metal's d and 0.7 for a metal's p."}, "notes": ["Our DFT code projects the states on free atoms' orbitals, made orthogonal by Löwdin's method, and our own script averages over energy, so counts and shares are approximate.", "A shell's centre is the mean energy of the middle 80% of its filled states, over all its element's atoms, and its marks are the means around their 10% and 90% points. Its count includes its share of the bonds, so a formally empty shell has one too.", "Energies are from the valence-band top, and states are counted down to −12 eV, or −17 for K 3p, Hg 5d and Cl 3p. A shell may have gaps between its marks, so its centre is a mean and needn't be a level. Weight in a distant band can pull a mark far out, and the centre too.", "The shares of the highest filled and the lowest empty state are means over any states that are degenerate with them. Those within 0.3 eV can differ, since a flatter band nearby can outweigh that state.", "These states are calculated without spin–orbit coupling, which would split Hg 5d.", "The remaining notes are on the crystal's structure and ground state.", "r²SCAN+rVV10 puts Cu's and Ag's filled d levels too high, so such a compound's gap is typically 1 to 2 eV too narrow, and can close."], "caution": "Some of these results are doubtful; see the notes after them.", "values": {"filled_shells": {"K 3p": {"electrons_per_atom": 6.0, "centre_eV": -12.13, "lower_mark_eV": -12.2, "upper_mark_eV": -12.1}, "Ag 4d": {"electrons_per_atom": 9.9, "centre_eV": -1.61, "lower_mark_eV": -3.1, "upper_mark_eV": -0.3}, "Hg 5d": {"electrons_per_atom": 10.0, "centre_eV": -5.84, "lower_mark_eV": -6.3, "upper_mark_eV": -3.8}, "Cl 3p": {"electrons_per_atom": 5.6, "centre_eV": -2.1, "lower_mark_eV": -4.2, "upper_mark_eV": -0.5}}, "shares_within_0.3_eV_of_the_valence_band_top_percent": {"Cl 3p": 54, "Ag 4d": 43, "Hg 5d": 1, "the rest": 2}, "shares_within_0.3_eV_of_the_conduction_band_bottom_percent": {"Cl 3p": 29, "Hg 5d": 1, "Ag 4d": 1, "the rest": 69}, "shares_of_the_highest_filled_state_percent": {"Cl 3p": 61, "Ag 4d": 36, "Hg 5d": 2, "the rest": 1}, "shares_of_the_lowest_empty_state_percent": {"Cl 3p": 25, "Hg 5d": 1, "Ag 4d": 1, "the rest": 73}}, "structure": {"cell": {"a": 6.765, "b": 6.823, "c": 8.073, "beta": 99.45}, "sites": [["K", "2e", 0.2253, 0.25, 0.053], ["Ag", "2e", 0.3056, 0.25, 0.6408], ["Hg", "2e", 0.8008, 0.25, 0.6046], ["Cl", "2e", 0.4979, 0.25, 0.3958], ["Cl", "2e", 0.6181, 0.25, 0.8825], ["Cl", "4f", 0.0508, -0.0089, 0.7261]], "relaxed_in": "r²SCAN+rVV10", "starting_structure": "a calculated one from the Alexandria database"}, "ground_state": {"method": "r²SCAN+rVV10", "program": "our DFT code", "energy_above_hull_meV_per_atom": 73, "magnetic_order": "none"}, "notes_on_the_results": {"notes": ["The highest energy at which K 3p holds most of the states is −12.09 eV, and the next band begins 5.65 eV above that.", "The rest of the states lies in shells that aren't named, such as most elements' outer s, or in no orbital, as between the atoms. At the conduction-band bottom it is so large that the named shells are a poor description. Most metals' empty p shells aren't projected on, so their neighbours' counts and shares take in part of that weight."]}, "run_times": {"this_property": ["Our DFT code, r²SCAN+rVV10 single point with density of states (14 atoms, 4×4×4 k-mesh, 504-point k-mesh for the density of states): 50 s on 16 vCPUs (Intel Xeon)."]}}